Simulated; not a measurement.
{"film": "hydrogenated amorphous silicon carbonitride (SiCN:H) with 21% H", "guest": "Rh", "charge": "0", "method": "Plane-wave PAW DFT in our DFT code, at Γ, in fixed periodic cells with one added atom of the guest. Many starts were proposed by a learned potential, and r²SCAN found every structure here, with a cutoff of 330 eV, coarse grids and a held total spin. Energies are single points at those structures, with a free spin and the program's search for lower electronic states, in r²SCAN, r²SCAN+rVV10 and PBEsol at 570 eV, and in HSE06 and DD-PBE0 at 510 eV. (The cutoffs are smooth, and the program's warnings quote their upper ends, 10% higher.) Another method may prefer another site, spin or path than r²SCAN's. DD-PBE0 is PBE0 with 1/ε∞ of exact exchange, here 0.23. A full shell with a wide gap was tested for a magnetic state only in r²SCAN. There is no spin–orbit coupling, and no thermal or zero-point term. A cell's highest filled and lowest empty Kohn–Sham levels are given where they lie at the guest, shifted for its images, which can put them outside the gap.", "cells": "The film is modelled by 5 periodic cells, with no surface, which were chosen from 12 for a low energy and a wide gap. Each was built from chosen groups, with no dangling bond, by Wooten, Winer and Weaire's bond switching on our own rough springs, at a chosen 2.35 g/cm³, so its chemistry is assumed, and a deposited film has more defects. The learned potential PET-MAD-S 1.6 then relaxed each, with or without a brief anneal, and kept whichever of 60 or more local disturbances lowered it, and r²SCAN+rVV10 relaxed it to zero stress. This record uses 2 of them. Once relaxed, the first has one twofold N.", "check_against_measurements": "This film and charge haven't been checked. In the method's main check, which it missed, singly charged ions' barriers in SiO₂ and As₂Se₃ were about a quarter too low. Six looser comparisons were from 56% too low to 31% too high, and four disputed or doubtful measurements were missed by factors of 2 to 9.", "known_errors": "Cells' barriers scatter by a median 21% of their mean. A missed chain leaves a barrier too high, and a missed site too low. Searched twice as hard from another seed, 11 barriers under 2.8 eV moved by a mean of 7% (37% at worst). Higher ones are usually too high: 11 moved by a mean of 12% (39% at worst), mostly downwards. The RPA, at r²SCAN's structures, differed from 113 full shells' barriers by a mean of 4%, and VASP's r²SCAN from 14 barriers by 1%. In cells four times as large, 9 barriers at charge +1 moved by a mean of 1.4%, and 3 other saddles weren't found again. Real films have rarer and deeper traps, and other defects, than a few small cells do.", "film_alone": {"atoms_in_a_cell": {"Si": 46, "N": 32, "C": 26, "H": 28}, "density_g_per_cm3": 2.51, "r²SCAN_permittivity_at_Γ_as_a_median_of_three_cells": {"static": 7.48, "optical": 4.29}, "gap_at_Γ_eV": {"r²SCAN": 3.16, "r²SCAN+rVV10": 3.14, "PBEsol": 2.68, "HSE06": 3.91, "DD-PBE0": 4.5}, "flaws_summed_over_these_cells": {"N with 2 bonds": 1, "C with 5 bonds": 1, "Si with 5 bonds": 1, "N with 4 bonds": 1}}, "definitions": "A cell's barrier is the highest top on the lowest chain of hops found that takes the guest from its lowest site to a site at least 10 Å away, and counts from the lowest site. The search, in r²SCAN, pulled the guest from the low sites in many directions, ran elastic bands between some of them, converged the saddles that mattered, and relaxed to both sides of each. The other methods were run only at the first site and r²SCAN's one or two highest tops, so they can miss their own highest. It's that atom's own barrier, with no field and no other defect. The charge is the whole cell's, and the barrier has no correction for its images. The film's strain energy is that of its atoms as they stand, with the guest taken away, over the untouched film. Its lasting change compares the last site with the first, each emptied and relaxed. Two of the film's atoms count as bonded up to 0.33 Å over their covalent radii's sum, unless both are Si, Ge, B or P and they share two or more N, O or C neighbours. A bond is listed as broken or made only if their distance also changes by over 0.5 Å, and a metal's contacts with metals, Si or Ge aren't listed.", "this_charge's_mean_energy_over_the_stablest_at_mid-gap_eV": {"r²SCAN": 1.41, "HSE06": 1.15}, "mean_barrier_eV": {"r²SCAN": 2.8, "r²SCAN+rVV10": 2.77, "PBEsol": 2.5, "HSE06": 2.72, "DD-PBE0": 2.71}, "methods_spread_percent_of_r²SCAN's": 11, "methods_agree_on_the_cells'_order": true, "rates": {"about": "log₁₀ of the rate a second of such a move, from each method's mean barrier, with an assumed prefactor of 10¹³ a second, no field, and the film and the charge unchanged. An error of 0.2 eV is 1.5 powers of ten at 400 °C.", "100 °C": {"r²SCAN": -24.8, "r²SCAN+rVV10": -24.4, "PBEsol": -20.8, "HSE06": -23.7, "DD-PBE0": -23.6, "r²SCAN's_slowest_and_fastest_cells": [-29.7, -19.8]}, "400 °C": {"r²SCAN": -8.0, "r²SCAN+rVV10": -7.7, "PBEsol": -5.7, "HSE06": -7.4, "DD-PBE0": -7.3, "r²SCAN's_slowest_and_fastest_cells": [-10.7, -5.2]}}, "by_cell": {"cell 1": {"search": "191 pulls and 13 bands met 92 sites and 17 converged saddles, in 7,339 force calls, of which the last 4,370 gained little or nothing.", "barrier_eV": {"r²SCAN": 2.43, "r²SCAN+rVV10": 2.42, "PBEsol": 2.15, "HSE06": 2.39, "DD-PBE0": 2.38}, "r²SCAN": {"lowest_site": {"film's_bonds_changed": {"broken": {"Si–C": 2, "Si–H": 1, "Si–N": 1}, "made": {"Si–N": 2}}, "neighbours_Å": "H 1.54, C 2.17, N 2.21, Si 2.25, Si 2.29", "guest's_Bader_charge_e": -0.69, "cell's_moment_μB": 1.0, "guest's_Hirshfeld_moment_μB": 0.45, "highest_filled_level": {"over_the_film's_valence_edge_eV": 1.55, "share_on_the_guest": 0.33}, "lowest_empty_level": {"over_the_film's_valence_edge_eV": 2.32, "share_on_the_guest": 0.37}, "film's_strain_energy_eV": 2.47, "atoms_within_3.6_Å_of_the_guest_xyz": "H 0.25 1.45 0.44; C 1.36 -1.19 1.20; N -2.15 -0.05 -0.51; Si 2.12 0.24 -0.73; Si 0.09 1.24 -1.93; H -2.65 0.58 0.11; Si -0.06 -2.09 1.75; N -1.11 -2.63 0.52; Si -2.49 -1.71 0.07; N -1.14 -1.05 2.62; N -1.02 0.24 -2.90; H 2.32 2.00 0.86; C 2.99 1.22 0.53; C 1.95 1.17 -2.39; Si 2.82 -0.17 1.74; H -2.59 1.03 1.85; N 2.98 -1.33 -0.77; Si 2.24 -2.48 0.29; H 1.75 -1.24 -2.72; C -0.55 3.02 -1.60; Si -2.71 0.46 -2.12; Si -2.75 -0.37 2.27"}, "highest_top": {"distance_from_the_lowest_site_Å": 3.0, "film's_bonds_changed_since_then": {"made": {"Si–H": 1}}, "neighbours_Å": "H 1.66, C 2.18, N 2.31, Si 2.33, Si 2.48, N 2.50", "guest's_Bader_charge_e": -0.19, "cell's_moment_μB": 1.0, "guest's_Hirshfeld_moment_μB": 0.61, "highest_filled_level": {"over_the_film's_valence_edge_eV": 1.44, "share_on_the_guest": 0.43}, "lowest_empty_level": {"over_the_film's_valence_edge_eV": 2.51, "share_on_the_guest": 0.23}, "film's_strain_energy_eV": 0.31, "atoms_within_3.6_Å_of_the_guest_xyz": "H 1.24 -0.16 -1.09; C -0.86 -0.91 -1.79; H 0.10 -0.57 -2.14; N 1.84 0.28 1.37; Si -0.59 -2.22 -0.35; Si 1.45 1.44 -1.27; Si 0.78 1.74 1.58; N 0.13 -1.91 1.60; Si -1.98 0.60 -1.75; C 0.77 2.74 -0.14; Si 1.14 -0.81 2.55; Si 3.01 -0.36 0.35; N -2.19 2.09 -0.63; H 2.62 -1.73 -0.02; H -2.11 1.58 1.72; N -2.15 -2.30 0.36; H -0.87 2.57 1.69; Si -1.03 3.09 0.21; C 0.23 0.64 3.20; Si -1.53 -2.28 1.98; N 0.89 1.62 -2.86; C 3.26 0.83 -1.10"}, "hops": [{"top_eV": 2.43, "neighbours_at_the_top_Å": "H 1.66, C 2.18, N 2.31, Si 2.33, Si 2.48, N 2.50", "next_site_eV": 1.86, "neighbours_there_Å": "H 1.60, N 2.09, N 2.17, Si 2.26, Si 2.51", "guest_moves_Å": 3.7, "film's_largest_move_Å": 1.9, "lesser_sites_passed": 2}, {"top_eV": 2.35, "neighbours_at_the_top_Å": "H 1.69, H 1.80, N 1.99, Si 2.22, N 2.25", "next_site_eV": 1.24, "neighbours_there_Å": "H 1.74, H 1.92, N 2.02, Si 2.28, Si 2.74", "guest_moves_Å": 2.5, "film's_largest_move_Å": 1.4, "lesser_sites_passed": 4}, {"top_eV": 2.03, "neighbours_at_the_top_Å": "H 2.05, Si 2.18, N 2.21, N 2.52, Si 2.81", "next_site_eV": 0.5, "neighbours_there_Å": "H 1.94, N 2.04, Si 2.28, H 2.32, N 2.35", "guest_moves_Å": 2.0, "film's_largest_move_Å": 1.0}, {"top_eV": 1.64, "neighbours_at_the_top_Å": "N 2.01, H 2.10, H 2.10, N 2.30, Si 2.47", "next_site_eV": 0.92, "neighbours_there_Å": "N 2.05, Si 2.20, N 2.29", "guest_moves_Å": 1.7, "film's_largest_move_Å": 1.3}, {"top_eV": 1.58, "neighbours_at_the_top_Å": "H 1.77, N 2.18, N 2.38, Si 2.56", "next_site_eV": 1.25, "neighbours_there_Å": "H 1.56, Si 2.25, N 2.42, N 2.48", "guest_moves_Å": 1.4, "film's_largest_move_Å": 1.2, "lesser_sites_passed": 3}, {"top_eV": 1.81, "neighbours_at_the_top_Å": "H 1.53, H 2.16, H 2.19, Si 2.25", "next_site_eV": 1.44, "neighbours_there_Å": "H 1.56, Si 2.21, H 2.30, N 2.38", "guest_moves_Å": 2.3, "film's_largest_move_Å": 1.2, "lesser_sites_passed": 1}], "film's_bonds_changed_at_the_end": {"broken": {"Si–H": 1}, "made": {"Si–C": 1, "Si–H": 1}}, "lasting_change_in_the_film_eV": -0.22}}, "cell 2": {"search": "6 paths that a learned potential proposed, 230 pulls and 12 bands met 98 sites and 35 converged saddles, in 10,899 force calls, of which the last 4,756 gained little or nothing.", "barrier_eV": {"r²SCAN": 3.16, "r²SCAN+rVV10": 3.12, "PBEsol": 2.84, "HSE06": 3.06, "DD-PBE0": 3.04}, "r²SCAN": {"lowest_site": {"film's_bonds_changed": {"broken": {"Si–N": 1, "Si–C": 1}}, "neighbours_Å": "H 1.75, C 2.23, Si 2.30, Si 2.37", "guest's_Bader_charge_e": -0.33, "cell's_moment_μB": 1.0, "guest's_Hirshfeld_moment_μB": 0.77, "lowest_empty_level": {"over_the_film's_valence_edge_eV": 0.99, "share_on_the_guest": 0.65}, "film's_strain_energy_eV": 0.85, "atoms_within_3.6_Å_of_the_guest_xyz": "H -1.21 0.87 -0.92; C 1.68 -0.95 1.11; Si -1.16 -1.14 1.63; Si 2.28 -0.42 -0.50; Si -0.95 0.59 -2.44; H 0.29 0.73 2.64; H -2.03 1.55 1.03; N 0.08 -2.80 -0.36; N 0.78 0.81 -2.71; Si 0.94 -2.66 1.20; N -0.81 -1.09 -2.83; N 2.10 -1.62 -1.70; H -3.12 0.95 -0.21; N -2.46 -2.11 0.82; H 1.41 2.37 1.93; Si 1.05 -1.08 -3.05; H -0.29 2.47 2.37; C -2.96 1.74 0.50; C -0.29 -2.55 2.49; Si 2.16 -0.37 2.83; C 3.38 1.03 -0.66"}, "highest_top": {"distance_from_the_lowest_site_Å": 3.2, "film's_bonds_changed_since_then": {"broken": {"Si–N": 1}, "made": {"Si–N": 1, "Si–C": 1}}, "neighbours_Å": "H 1.99, N 2.05, Si 2.45, Si 2.48, C 2.50", "guest's_Bader_charge_e": 0.12, "cell's_moment_μB": 1.0, "guest's_Hirshfeld_moment_μB": 0.77, "highest_filled_level": {"over_the_film's_valence_edge_eV": 0.76, "share_on_the_guest": 0.52}, "lowest_empty_level": {"over_the_film's_valence_edge_eV": 1.82, "share_on_the_guest": 0.61}, "film's_strain_energy_eV": 1.71, "atoms_within_3.6_Å_of_the_guest_xyz": "H 0.18 1.69 -1.04; N 0.41 -2.00 0.22; C 0.20 2.27 -0.11; Si -0.12 -1.60 1.85; Si 2.19 -0.50 1.04; C 0.97 0.04 2.30; H 1.16 2.21 0.38; H -1.02 0.45 -2.33; H 2.08 1.20 -1.43; C -2.56 1.10 0.31; Si -1.38 2.39 0.87; Si -0.61 0.69 2.95; C -1.68 -0.74 2.58; C -1.71 1.27 -2.59; Si 1.45 -2.96 -0.80; Si -3.08 -0.35 1.53; Si -3.09 0.76 -1.41"}, "hops": [{"top_eV": 3.16, "top_is": "the highest point of a pull or a band, as no saddle converged", "neighbours_at_the_top_Å": "H 1.99, N 2.05, Si 2.45, Si 2.48, C 2.50", "next_site_eV": 1.99, "neighbours_there_Å": "N 2.04, Si 2.18", "guest_moves_Å": 4.8, "film's_largest_move_Å": 0.7, "lesser_sites_passed": 4}, {"top_eV": 3.02, "top_is": "the highest point of a pull or a band, as no saddle converged", "neighbours_at_the_top_Å": "N 2.36, N 2.42, Si 2.58, C 2.62", "next_site_eV": 1.65, "neighbours_there_Å": "H 1.74, C 2.13, Si 2.25, C 2.51", "guest_moves_Å": 3.6, "film's_largest_move_Å": 0.9, "lesser_sites_passed": 2}, {"top_eV": 2.78, "neighbours_at_the_top_Å": "H 1.55, H 2.04, H 2.25, Si 2.30, Si 2.54", "next_site_eV": 2.46, "neighbours_there_Å": "H 1.57, Si 2.23, N 2.33", "guest_moves_Å": 1.8, "film's_largest_move_Å": 1.6, "lesser_sites_passed": 1}, {"top_eV": 2.68, "neighbours_at_the_top_Å": "H 1.54, H 2.19, Si 2.25", "next_site_eV": 1.88, "neighbours_there_Å": "H 1.57, Si 2.24, N 2.38", "guest_moves_Å": 1.4, "film's_largest_move_Å": 1.6, "lesser_sites_passed": 1}, {"top_eV": 2.64, "neighbours_at_the_top_Å": "H 1.73, N 2.13, N 2.55", "next_site_eV": 2.02, "neighbours_there_Å": "N 2.07, N 2.22, Si 2.31, Si 2.40, C 2.42", "guest_moves_Å": 1.4, "film's_largest_move_Å": 1.3}, {"top_eV": 2.89, "neighbours_at_the_top_Å": "H 1.63, N 2.05, N 2.31, Si 2.36, C 2.37, Si 2.51", "next_site_eV": 2.73, "neighbours_there_Å": "H 1.54, N 2.05, N 2.22, Si 2.31, C 2.34, Si 2.41", "guest_moves_Å": 0.1, "film's_largest_move_Å": 2.0}], "film's_bonds_changed_at_the_end": {"broken": {"Si–H": 1}, "made": {"Si–N": 1, "Si–C": 1}}, "lasting_change_in_the_film_eV": 0.0}}}, "doubts": ["Some of these results are doubtful; see the notes after them."], "notes_on_the_results": {"doubts": ["At the lowest site in cell 1, the guest binds to or undoes a flaw of the cell's own (C with 5 bonds, N with 2 bonds), which may hold some of the charge, and may be rarer in a real film.", "The highest top in cell 2 is the highest point of a pull or a band, as no saddle converged, so it's rough, and more often too high than too low.", "At the lowest site in cell 2, the guest binds to or undoes a flaw of the cell's own (N with 4 bonds), which may hold some of the charge, and may be rarer in a real film."]}, "run_times": ["further relaxations at one charge, in r²SCAN at the searches' cutoff, in our DFT code, 2 runs (133 atoms): 115 to 123 s each on one H100.", "a stretch of the search for hops, in r²SCAN at the searches' cutoff, in our DFT code, 3 runs (133 atoms): 636 to 1,567 s each on one H100.", "bands that could complete a lower chain, in r²SCAN at the searches' cutoff, in our DFT code (133 atoms): 127 s on one H100.", "single points in r²SCAN, with the search for lower states, in our DFT code, 7 runs (132 to 133 atoms): 144 to 1,120 s each on 8 vCPUs (AMD EPYC 9755, Intel Xeon).", "single points in r²SCAN, then r²SCAN+rVV10, then PBEsol, with the search for lower states, in our DFT code, 6 runs (133 atoms): 168 to 518 s each on 8 vCPUs (AMD EPYC 9755, Intel Xeon).", "single points in HSE06, then DD-PBE0, with the search for lower states, in our DFT code, 6 runs (133 atoms): 23 to 36 s each on one H100.", "relaxations of the film with the guest taken out, in r²SCAN at the searches' cutoff, in our DFT code, 2 runs (132 atoms): 207 to 292 s each on 4 vCPUs (AMD EPYC 9755).", "searches for saddles and their ends with a learned potential, and not DFT, 2 runs (133 atoms): 314 to 380 s each on one shared H100.", "saddles from proposed paths, in r²SCAN at the searches' cutoff, in our DFT code (133 atoms): 209 s on one H100."]}